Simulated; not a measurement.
{"formula": "Al2Si2O5(OH)4", "space_group": "P1", "property": "electric field gradients and quadrupole couplings", "method": {"name": "r²SCAN+rVV10", "program": "dft", "known_error": "In our tests on 74 crystals, 83 quadrupole couplings of various elements lay typically 10% from the measured ones, and within 25% four times in five, though small ones can be far off."}, "notes": ["The gradients are for atoms at rest. Vzz is the tensor's principal value of largest size. A coupling is the size of eQVzz/h, for the isotope's tabulated quadrupole moment Q (Stone, IAEA, INDC(NDS)-0833, 2021). A site's number counts its element's sites in the structure's order.", "Our tests had no ²H. Where water or a CH₃, NH₃ or NH₄ group turns, a measured coupling is an average, and can be far smaller.", "The remaining notes are on the crystal's structure and ground state.", "The gap in r²SCAN+rVV10 is typically 20 to 30% too narrow, by our tests."], "caution": "Some of these results are doubtful; see the notes after them.", "structure": {"cell": {"a": 5.142, "b": 5.141, "c": 7.338, "alpha": 74.44, "beta": 84.5, "gamma": 60.2}, "sites": [["Al", "1a", 0, 0, 0], ["Al", "1a", 0.3291, 0.3293, 0.0018], ["H", "1a", 0.3462, 0.5685, 0.2603], ["H", "1a", 0.4642, 0.9179, 0.8512], ["H", "1a", 0.6849, 0.8898, 0.2617], ["H", "1a", 0.9601, 0.2766, 0.2491], ["Si", "1a", 0.0055, 0.8013, 0.6126], ["Si", "1a", 0.6626, 0.4582, 0.6145], ["O", "1a", 0.0407, 0.7251, 0.8386], ["O", "1a", 0.056, 0.2261, 0.1351], ["O", "1a", 0.2767, 0.1065, 0.848], ["O", "1a", 0.2909, 0.6099, 0.1299], ["O", "1a", 0.3264, 0.6326, 0.5183], ["O", "1a", 0.6609, 0.3451, 0.8401], ["O", "1a", 0.6753, 0.992, 0.13], ["O", "1a", 0.785, 0.703, 0.5422], ["O", "1a", 0.8609, 0.1721, 0.518]], "relaxed_in": "r²SCAN+rVV10", "starting_structure": "a measured one from the Crystallography Open Database"}, "values": {"sites": {"Al1": {"Vzz_1e21_V_per_m2": 0.77, "asymmetry": 0.97, "Vzz_axis": "at 21° to its shortest bond (to O)", "isotope": "27Al", "quadrupole_coupling_size_MHz": 2.72, "highest_NQR_line_MHz": 0.724}, "Al2": {"Vzz_1e21_V_per_m2": -0.86, "asymmetry": 0.77, "Vzz_axis": "towards a neighbouring O", "isotope": "27Al", "quadrupole_coupling_size_MHz": 3.06, "highest_NQR_line_MHz": 0.839}, "H1": {"Vzz_1e21_V_per_m2": 4.29, "asymmetry": 0.05, "isotope": "2H", "quadrupole_coupling_size_MHz": 0.296, "highest_NQR_line_MHz": 0.226}, "H2": {"Vzz_1e21_V_per_m2": 4.29, "asymmetry": 0.04, "isotope": "2H", "quadrupole_coupling_size_MHz": 0.296, "highest_NQR_line_MHz": 0.225}, "H3": {"Vzz_1e21_V_per_m2": 4.32, "asymmetry": 0.06, "isotope": "2H", "quadrupole_coupling_size_MHz": 0.298, "highest_NQR_line_MHz": 0.228}, "H4": {"Vzz_1e21_V_per_m2": 4.37, "asymmetry": 0.06, "isotope": "2H", "quadrupole_coupling_size_MHz": 0.302, "highest_NQR_line_MHz": 0.231}, "Si1": {"Vzz_1e21_V_per_m2": -1.34, "asymmetry": 0.46}, "Si2": {"Vzz_1e21_V_per_m2": -1.49, "asymmetry": 0.35}, "O1": {"Vzz_1e21_V_per_m2": -5.33, "asymmetry": 1.0, "isotope": "17O", "quadrupole_coupling_size_MHz": 3.3, "highest_NQR_line_MHz": 0.874}, "O2": {"Vzz_1e21_V_per_m2": 12.4, "asymmetry": 0.61, "isotope": "17O", "quadrupole_coupling_size_MHz": 7.65, "highest_NQR_line_MHz": 2.16}, "O3": {"Vzz_1e21_V_per_m2": 12.4, "asymmetry": 0.43, "isotope": "17O", "quadrupole_coupling_size_MHz": 7.7, "highest_NQR_line_MHz": 2.23}, "O4": {"Vzz_1e21_V_per_m2": 12.4, "asymmetry": 0.61, "isotope": "17O", "quadrupole_coupling_size_MHz": 7.68, "highest_NQR_line_MHz": 2.17}, "O5": {"Vzz_1e21_V_per_m2": 7.54, "asymmetry": 0.62, "isotope": "17O", "quadrupole_coupling_size_MHz": 4.67, "highest_NQR_line_MHz": 1.32}, "O6": {"Vzz_1e21_V_per_m2": -5.32, "asymmetry": 0.97, "isotope": "17O", "quadrupole_coupling_size_MHz": 3.29, "highest_NQR_line_MHz": 0.876}, "O7": {"Vzz_1e21_V_per_m2": 12.6, "asymmetry": 0.6, "isotope": "17O", "quadrupole_coupling_size_MHz": 7.77, "highest_NQR_line_MHz": 2.2}, "O8": {"Vzz_1e21_V_per_m2": 8.13, "asymmetry": 0.41, "isotope": "17O", "quadrupole_coupling_size_MHz": 5.04, "highest_NQR_line_MHz": 1.47}, "O9": {"Vzz_1e21_V_per_m2": 7.54, "asymmetry": 0.61, "isotope": "17O", "quadrupole_coupling_size_MHz": 4.67, "highest_NQR_line_MHz": 1.32}}}, "ground_state": {"method": "r²SCAN+rVV10", "program": "dft", "energy_above_hull_meV_per_atom": 10, "magnetic_order": "none"}, "notes_on_the_results": {"notes": ["By Löwdin's projections, Al1's p orbital along the axis of Vzz holds 0.39 electrons, and the two across it 0.40 each on average; Al2's p orbital along the axis of Vzz holds 0.40 electrons, and the two across it 0.40 each on average. These counts move charge from anions to cations, so they compare only between sites with like neighbours, and to about 0.03 electron. In our tests an imbalance of under 0.2 electron followed the gradient poorly.", "Where the asymmetry is near 1, Vzz's sign and axis say little."]}, "run_times": {"this_property": ["r²SCAN+rVV10 single point with electric field gradients (17 atoms, 280 k-points): 13 s on 16 vCPUs (AMD EPYC).", "r²SCAN+rVV10 single point (17 atoms, 280 k-points): 21 s on 16 vCPUs (AMD EPYC).", "Together these used 9.1 vCPU-minutes."]}}